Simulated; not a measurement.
{"defect": "a vacancy of O", "place": "2.2 Å into the amorphous HfO₂ from interface 2, monolayer MoS₂ over amorphous HfO₂", "stack": "amorphous HfO₂ on monolayer MoS₂", "series": ["the O vacancy in a stack of amorphous HfO₂ on monolayer MoS₂, by its depth at interface 2, monolayer MoS₂ over amorphous HfO₂"], "model": "The clean cell has 198 atoms and is 12.7 × 11.0 Å in the plane. It repeats 6 Å of monolayer MoS₂ and 13 Å of amorphous HfO₂, with no vacuum. The periodic stack alternates unstrained monolayer MoS₂ with amorphous HfO₂, whose outermost O atoms are 11 Å apart, across van der Waals gaps. One S atom has a weak bond of 2.9 Å to an exposed Hf. The oxide's faces have 2.9 hydroxyl groups per nm². The oxide was melted and quenched alone, between flat walls, on the learned potential NEP89, and then annealed on the learned potential PET-MAD, while a restraint kept the film from polarising along the normal. This one was chosen from 8 that r²SCAN+rVV10 relaxed, by their energies, gaps, built-in fields and odd coordinations. r²SCAN+rVV10 aged it by keeping whichever of 252 local disturbances lowered it without ordering the glass further, and relaxed its atoms and its period. It is one model of many possible local structures.", "method": "Plane-wave PAW DFT in our DFT code, with waves that fade out about a cutoff of 510 eV and end at 561, the one k-point (¼, ¼, ¼) and 0.01 eV of Gaussian smearing. The meta-GGA r²SCAN and the screened hybrid HSE06 each relaxed all the atoms, at a fixed lattice. In this stack r²SCAN has rVV10 and HSE06 has D3(BJ), and the others have no dispersion. In the model that corrects for periodic images, the sheet has its bulk crystal's permittivities over one layer's spacing, and a further 0.6 Å of vacuum, with smoothed edges, parts it from the insulator on each side. That width was fitted to the far atoms' potentials in 58 charged states of such stacks with glasses, and in five with h-BN. The learned potential PET-MAD, which knows no charge, relaxed 36 starts near this site and proposed 10 forms. Rough neutral single points, and then the relaxed states' orbitals, suggested which charges could be stable with the Fermi level between about -0.9 and 3.7 eV on HSE06's scale below. No charge past ±4 was tried, nor past ±2 in a cell that differs from the clean one only by an O atom or an added H. r²SCAN relaxed the likeliest forms, and some that were built by rule, with the charge +2, +1 or 0. In each charge that it held, it also relaxed any new form among the lowest two that another learned potential found from those forms and 32 or more distortions. That search had two rounds, whose starts and forms are counted together, repeats included. The second had more and other distortions, and handed up to twice as many forms to r²SCAN. HSE06 relaxed the lowest of them and further starts, with the charge +2 or 0. Each charge's lowest state was then solved again, in every functional, with a free spin and a search for lower electronic states. A charge counts only if it stays at the defect. Its periodic images are removed by this study's own solution of Komsa and Pasquarello's model, with a Gaussian charge and a fitted dipole between layers of calculated permittivity, lined up at the far atoms. As a check, HSE06 relaxed each state again in a cell of twice the area, without that search. A layer's band edges are calculated apart, in the same functional on a k-mesh, and lined up by the potential at its inner atoms. They are the bulk material's, and lack a thin layer's confinement, though a monolayer's are those of the lone sheet. A crystal's have r²SCAN's shift from spin–orbit coupling, which nothing else has, and a glass's lie in the tails of its bands. No energy has vibrations or temperature.", "known_errors": "Against 10 measured levels of dangling bonds at Si and SiC under SiO₂, HSE06 was 0.58 eV off on average (28% of the gap). That failed our check, as it did no better between like cases than predicting no change. On Si its +1/0 levels were on average 0.31 eV too low (28%), and its 0/−1 levels 0.13 eV too high (12%). On SiC those of a C adatom over a second-layer C, which may not be the measured centre, were 2.01 eV too high (62%). Against 46 measured levels of main-group defects in bulk crystals, placed in the middle of such stacks' channels, HSE06 gave a value for 43, and was 0.13 eV off on average (7% of the gap). That missed our marks, but beat predicting no change between like cases. Against 24 measured levels of transition metals placed likewise, HSE06 was 0.18 eV off on average (13% of the gap). That passed our check. Against 9 measured levels in insulators, which are less surely assigned, HSE06 gave a value for 7, and was 0.54 eV off on average (8% of the insulator's calculated gap), mostly too low. That missed our marks, but beat predicting no change between like cases. Against 36 measured valence offsets at insulators, HSE06 was 0.73 eV off on average (36% of their size), mostly too low. That missed our marks, but beat predicting no change between like cases. HSE06's isotropic hyperfine couplings were a median of 22% from 9 measured ones. That missed our marks, but beat predicting no change between like cases. A 4×4 k-mesh moved r²SCAN's formation energies of seven defects by up to 0.03 eV (about 1%) in a stack on Si that is 12 Å wide, and a Si vacancy's by 0.18 eV (about 5%) in one of 11 Å. The search for forms had one round unless the method says two, and it can miss a lower one, above all in a glass. After one round, a harder search put some charge over 0.1 eV lower in r²SCAN in 18 of 70 random defects, by 0.55 eV on average (19% of those formation energies) and up to 1.3. After two, a third round did so in 8 of 50 others, by 0.47 eV on average (23% of those formation energies) and up to 1.0. A state with fewer than two unpaired electrons had our DFT code's light search for lower electronic states, and its standard one lowered none of 180 such states. In 139 defects, VASP's r²SCAN levels on the same structures differed by 0.02 eV on average (0.8% of the first layer's HSE06 gap).", "notes": ["No vacancy was annealed. An ionic glass can close up around an ionised one, so charge +2 may reach lower forms, which would raise its levels. In two bulk cells of amorphous IGZO, anneals gained 0.5 to 0.9 eV, though much of that may have been the glass's own ageing.", "None of the other charges that were tried gave HSE06 a deep level in that range. This cell can't show a shallow level.", "The defect may have further levels in its own layer's wider gap, since a charge whose orbital lies in the bands of monolayer MoS₂ can't be kept on it here."], "conventions": "Edges, levels and orbitals count from each functional's own valence edge of monolayer MoS₂, where that layer comes nearest to the defect. A formation energy has the Fermi level there, and exchanges atoms with O₂ molecules. Atoms keep their numbers in the clean stack. The near atoms' places count from the defect's centre, with z across the layers. Each is at its periodic image nearest that, so a bond may cross the cell's edge. An IAO charge is an atom's charge in our DFT code's intrinsic atomic orbitals.", "the_site_in_the_clean_stack_in_HSE06": {"atoms": [{"atom": "O146", "bonds_angstrom": ["Hf 2.032", "Hf 2.104", "Hf 2.166"], "bond_angles_degrees": [92.3, 93.5, 156.7], "iao_charge": -0.76}], "distances_between_its_neighbours_angstrom": [3.06, 3.08, 4.05]}, "band_edges_eV": {"HSE06": {"monolayer MoS₂": {"valence": 0.0, "conduction": 2.12}, "amorphous HfO₂": {"valence": -0.9, "conduction": 4.66}}, "HISS": {"monolayer MoS₂": {"valence": 0.0, "conduction": 2.14}, "amorphous HfO₂": {"valence": -1.32, "conduction": 5.04}}, "TASK": {"monolayer MoS₂": {"valence": 0.0, "conduction": 1.76}, "amorphous HfO₂": {"valence": -0.41, "conduction": 4.91}}, "r²SCAN": {"monolayer MoS₂": {"valence": 0.0, "conduction": 1.73}, "amorphous HfO₂": {"valence": -0.49, "conduction": 3.93}}}, "lowest held charges as the Fermi level rises through the gap of monolayer MoS₂": {"HSE06": ["+2"], "HISS": ["+2"], "TASK": ["+2"], "r²SCAN": ["+2"]}, "charge_states": [{"charge": "+2", "formation_energy_eV": {"HSE06": -0.78, "HISS": -1.02, "r²SCAN": 0.19}, "in_HSE06": {"net_spin_moment_mu_B": 0, "atoms": [{"atom": "Hf82", "bonds_angstrom": {"O103": 1.999, "O131": 2.048, "O142": 2.071, "O136": 2.095, "O125": 2.18, "O189": 2.296}, "iao_charge": 1.55, "iao_charge_in_the_clean_stack": 1.57}, {"atom": "Hf66", "bonds_angstrom": {"O135": 2.01, "O119": 2.019, "O154": 2.049, "O149": 2.05, "O133": 2.096, "O184": 2.371}, "iao_charge": 1.49, "iao_charge_in_the_clean_stack": 1.5}, {"atom": "Hf68", "bonds_angstrom": {"O125": 2.042, "O165": 2.055, "O177": 2.088, "O149": 2.105, "O184": 2.115, "O103": 2.15}, "iao_charge": 1.53, "iao_charge_in_the_clean_stack": 1.52}, {"atom": "Hf80", "bonds_angstrom": {"O187": 1.951, "O164": 2.05, "O182": 2.079, "O112": 2.13, "O188": 2.221, "O163": 2.293}, "iao_charge": 1.56, "iao_charge_in_the_clean_stack": 1.58}, {"atom": "O142", "bonds_angstrom": {"Hf81": 2.056, "Hf82": 2.071, "Hf49": 2.241}, "bond_angles_degrees": [94.1, 97.6, 102.4], "iao_charge": -0.77, "iao_charge_in_the_clean_stack": -0.79}], "distances_across_the_defect_angstrom": {"Hf82–Hf68": 3.33, "Hf66–Hf68": 3.33, "Hf82–Hf66": 4.62}, "new_bonds_angstrom": {"Hf49–O142": 2.24}, "broken_bonds_angstrom": {"Hf80–O142": 2.99}, "largest_move_of_a_host_atom_angstrom": {"within 5 Å": 0.81, "beyond": 0.57}, "included_correction_for_periodic_images_eV": 0.19, "near_atoms_angstrom": {"O103": [-1.24, 0.05, -1.21], "O149": [0.97, 1.79, 0.45], "Hf68": [-0.92, 2.04, -0.45], "Hf66": [2.06, 0.6, -0.83], "Hf82": [-2.15, -0.97, 0.25], "O135": [2.05, -1.4, -0.75], "O136": [-0.69, -2.45, 0.48], "O125": [-2.31, 1.15, 0.74], "O184": [0.35, 1.64, -2.1], "Hf64": [-0.84, 0.11, -3.21], "O164": [0.19, -1.67, -2.92], "O119": [2.27, 0.39, -2.82], "Hf76": [1.4, -3.38, -0.19], "O142": [-2.73, -2.26, -1.27], "S16": [0.48, -1.33, 3.68], "O165": [-0.23, 3.96, -0.2], "O133": [2.87, 2.48, -1.31], "O154": [4.01, 0.37, -0.25], "O177": [-1.88, 3.16, -1.93], "O131": [-4.15, -0.57, 0.1], "Hf81": [-2.07, -3.94, -0.3], "O189": [-3.37, -2.76, 1.0], "O188": [-2.16, -1.37, -3.74], "Hf80": [-1.0, -3.24, -3.5], "Hf49": [-4.93, -2.27, -0.81], "O163": [-2.09, -4.85, -2.28], "O187": [-0.45, -2.93, -5.34], "O182": [0.14, -4.97, -3.7], "O112": [-2.81, -3.78, -4.48]}}, "change of HSE06's formation energy in a cell of twice the area, eV": 0.03}], "to_add_to_HSE06's_formation_energies_eV": {"with O from amorphous HfO₂ that is in equilibrium with the element Hf": -5.25}, "charges_tried_and_not_held": {"HSE06": {"0": "an electron lay in the stack's own empty states, wholly or in part"}, "r²SCAN": {"+1": "an electron lay in the stack's own empty states, wholly or in part", "0": "an electron lay in the stack's own empty states, wholly or in part"}}, "agreement_of_the_functionals": {"formation_energies_of_one_sign": "0 of 1"}, "run_times": ["r²SCAN relaxation in our DFT code, 10 runs (197 to 198 atoms): 98 to 1,937 s each on 16 vCPUs (AMD EPYC, Intel Xeon, Intel Xeon Platinum 8488C).", "search of the defect's forms with the learned potential PET-MAD, 2 runs (197 atoms): 216 to 337 s each on 16 vCPUs (AMD EPYC).", "r²SCAN single point with a search for lower states in our DFT code, 2 runs (197 to 198 atoms): 454 to 877 s each on 16 vCPUs (AMD EPYC, Intel Xeon).", "r²SCAN rough single points on the proposed forms in our DFT code, 3 runs (197 atoms): 74 to 312 s each on 16 vCPUs (AMD EPYC, Intel Xeon).", "relaxations with a learned potential, and not DFT, 2 runs (197 atoms): 9 to 10 s each on one shared H100.", "HSE06 relaxation in our DFT code, 3 runs (197 to 198 atoms): 648 to 3,359 s each on 16 vCPUs (AMD EPYC, Intel Xeon).", "HSE06 single point with a search for lower states in our DFT code (198 atoms): 58 s on one H200.", "HSE06 single point with a search for lower states in our DFT code (197 atoms): 1,314 s on 32 vCPUs (AMD EPYC).", "HISS single point with a search for lower states in our DFT code (197 atoms): 1,577 s on 32 vCPUs (AMD EPYC).", "HISS single point with a search for lower states in our DFT code (198 atoms): 92 s on one H100.", "TASK single point with a search for lower states in our DFT code, 2 runs (197 to 198 atoms): 451 to 941 s each on 16 vCPUs (AMD EPYC).", "HSE06 relaxation in our DFT code (396 atoms): 50 s on one H200.", "HSE06 relaxation in our DFT code (395 atoms): 53 s on one H100."]}